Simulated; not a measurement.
{"formula": "Rb2B2S7", "space_group": "C2/c", "property": "spin–orbit splittings at the band edges", "method": {"name": "r²SCAN with spin–orbit coupling", "program": "dft", "known_error": "In our tests on 11 semiconductors with no atom heavier than tellurium, r²SCAN's split-off energies were typically 5% under the measured ones (in Carrier and Wei, arXiv:cond-mat/0403409), while its gaps are usually too narrow, and its spin splittings have had only one test against measurement (Sakano et al., arXiv:1205.3005)."}, "notes": ["The bands, and so the gap, were made self-consistent with spin–orbit coupling, with no atom moved.", "The crystal has an inversion, which with time reversal keeps every level twofold, so no band's spins are split.", "Coordinates of k are in the reciprocal axes of the conventional cell.", "The remaining notes are on the crystal's structure and ground state.", "The gap in r²SCAN+rVV10 is typically 20 to 30% too narrow, by our tests."], "structure": {"cell": {"a": 15.015, "b": 7, "c": 11.935, "beta": 123.21}, "sites": [["Rb", "8f", 0.1034, 0.2379, 0.0208], ["B", "8f", 0.1161, 0.2722, 0.3516], ["S", "4e", 0, 0.4475, 0.25], ["S", "8f", 0.0767, 0.0236, 0.2692], ["S", "8f", 0.137, 0.2858, 0.5247], ["S", "8f", 0.2291, 0.3778, 0.3434]], "relaxed_in": "r²SCAN+rVV10", "starting_structure": "a guess, made by putting other elements into another crystal's structure, and relaxing or resizing it with learned potentials"}, "values": {"r²SCAN_gap_without_the_coupling_eV": 2.97, "r²SCAN_gap_with_the_coupling_eV": 2.97, "valence_top_at": "near k = (0.17, 0, 0.08)", "conduction_bottom_at": "near k = (1, 0.22, 0)", "valence_spin_splitting_meV": 0, "valence_spin_splitting_coefficient_α_eV_Å": 0, "conduction_spin_splitting_meV": 0, "conduction_spin_splitting_coefficient_α_eV_Å": 0}, "ground_state": {"method": "r²SCAN+rVV10", "program": "dft", "energy_above_hull_meV_per_atom": 0, "magnetic_order": "none"}, "notes_on_the_results": {"notes": ["Without the coupling, neither edge is a threefold level that lies clear of the other bands, so no split-off energy is given."]}, "run_times": {"this_property": ["r²SCAN single point (22 atoms, 24 k-points): 7 s on 4 vCPUs (AMD EPYC).", "r²SCAN single point (22 atoms, 72 k-points): 5 s on 16 vCPUs (AMD EPYC).", "r²SCAN single point with band energies, 3 runs (22 atoms, 24 k-points): from 7 s (bands at 27 k-points) to 15 s (bands at 44 k-points) on 16 vCPUs, summing to 30 s.", "r²SCAN+SOC single point with band energies (22 atoms, 24 k-points, with a search for the band edges over many further k-points): 34 s on 16 vCPUs (Intel Xeon).", "Together these used 19 vCPU-minutes."]}}